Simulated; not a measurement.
{"formula": "YRh4GaSn2", "space_group": "R-3m", "property": "optical response and colour of a metal", "method": {"name": "r²SCAN", "program": "dft", "known_error": "In our tests on 21 metals, its reflectance near 633 nm missed the measured one by 4 percentage points in the median, but by 19 to 28 in copper, TiN and AuAl₂, and in an earlier test by 38 in VN."}, "notes": ["The spectrum is that of independent particles, without local fields or spin–orbit coupling. The free electrons' damping isn't calculated, but taken as 0.1 eV. The transitions between bands are smeared by 0.1 eV, and their lifetimes, which would smooth peaks and dips, are left out.", "A reflectance is a flat surface's at normal incidence, and the colour is that of its mirror reflection in daylight. They and ε are means over polarisations. The film is free-standing and has that mean ε, and the sunlight is AM1.5G. The sphere is far smaller than the wavelength, and a value for a range is a mean over photon energy.", "The lowest plasmon is taken as the first energy at which ε₁ rises through zero with an ε₂ under 2, or under 5 if that zero is sharp. The strongest peak of energy loss can lie far higher. Over 8 eV ε₁ often grazes zero, so the plasmon can be many eV wide, and another zero could have counted. Its energy hasn't been tested against measurement."], "structure": {"cell": {"a": 4.496, "c": 23.403}, "sites": [["Y", "3a", 0, 0, 0], ["Rh", "6c", 0, 0, 0.1319], ["Rh", "6c", 0, 0, 0.3968], ["Ga", "3b", 0, 0, 0.5], ["Sn", "6c", 0, 0, 0.2496]], "relaxed_in": "r²SCAN", "starting_structure": "a calculated one from the Alexandria database"}, "values": {"unscreened_plasma_energy_of_free_electrons_eV": 4.23, "least_unscreened_plasma_energy_over_polarisations_eV": 2.84, "polarisation_of_plasmon_and_onset": "across c", "lowest_plasmon_eV": 13.66, "interband_onset_eV": null, "reflectance_percent": {"450 nm": 47, "550 nm": 45, "633 nm": 48, "650 nm": 50}, "permittivity_at_633_nm": {"ε1": -0.06, "ε2": 14}, "interband_ε2": {"0.5 eV": 52, "0.75 eV": 38, "1 eV": 29, "1.25 eV": 27, "1.5 eV": 19, "2 eV": 13, "3 eV": 12, "5 eV": 7.9}, "plasmonic_quality_−ε1/ε2_at_633_nm": 0.0, "colour_CIELAB": {"L*": 73, "a*": 2, "b*": -2, "C*": 3}, "sunlight_absorbed_by_an_opaque_piece_percent": 45, "daylight_through_a_10_nm_film_percent": 31, "width_of_hyperbolic_range_eV": 0.0, "absorption_of_a_small_sphere_in_water_um2_per_um3": {"400 to 700 nm": 17, "700 to 1350 nm": 6.3}, "mean_interband_ε2_from_800_to_2500_nm": 32}, "ground_state": {"method": "r²SCAN", "program": "dft", "energy_above_hull_meV_per_atom": 67, "magnetic_order": "none"}, "notes_on_the_results": {"notes": ["The free electrons' plasma energy is 4.23 eV (4.8 across c and 2.8 along c). The plasmon is given for light polarised across c, where the crystal conducts best. That polarisation's ε₁ first rises through zero at 2.05 eV, but with an ε₂ of 11 that is too damped to count as a plasmon. The lowest zero that is sharp, or has little loss, is the plasmon at 13.66 eV.", "Up to 8 eV, the mean ε₂ of the transitions between bands has a local peak of 9.1 at 6.8 eV. For light polarised across c, the ε₂ of the transitions between bands is already over 1 at 0.3 eV, the lowest energy that is looked at, so no onset is given. A clear window, in which it stays under 1 just above the plasmon, is looked for only where the plasmon lies under 5 eV.", "At 633 nm, by axis, ε is −1.7 + 12i across c and 3.1 + 18i along c.", "The absorption of a small sphere of it in water has no strong, clear peak between 0.5 and 5 eV, but rises to 51 μm² per μm³ by 5 eV. The sphere's plasmon needs ε₁ near −3.5 and a small ε₂.", "From 0.82 eV to 2.04 eV, ε₁ is negative for one polarisation and positive for another, and that is the widest of several such stretches. But to count as hyperbolic it has to be larger in size than ε₂ in both, and no such range is 0.05 eV wide. Within that stretch it comes nearest at 0.96 eV, where ε is −16 + 32i across c and 11 + 30i along c."]}, "run_times": {"this_property": ["r²SCAN single point with independent-particle optics (8 atoms, 500 k-points, 127 bands, k·p interpolation between the k-points): 93 s on 4 vCPUs (AMD EPYC)."]}}